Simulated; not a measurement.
{"formula": "EuTe", "space_group": "Fm-3m", "property": "relaxed structure and ground state", "method": {"name": "AM05", "program": "VASP 6.6.1", "in_general": "The crystal is relaxed with density functional theory in VASP, a plane-wave PAW code, using AM05, a GGA functional, with spin. DFT starts from a learned potential's guess (PET-MAD or PET-OMat) where that lies near the starting structure, and from the starting structure too where the guess goes far. A few collinear magnetic orders are tried wherever a moment survives, and the relaxation keeps the starting symmetry unless such an order lowers it. All this is at 0 K, for perfectly ordered crystals, without zero-point energy, spin–orbit coupling, a Hubbard U or long-range dispersion forces. VASP gives the energies, forces and stresses, and our own optimiser moves the atoms and the cell, with the stress corrected for the finite cutoff.", "caveats": ["The ground state's runs didn't search the filling of the open d or f shell, so a state of lower energy, perhaps with a gap, may have been missed."]}, "notes": ["Eu's 4f electrons are in the valence. Functionals often place such levels poorly, and we haven't tested AM05 on them."], "structure": {"cell": {"a": 6.405}, "sites": [["Eu", "4a", 0, 0, 0], ["Te", "4b", 0.5, 0.5, 0.5]], "relaxed_in": "AM05", "starting_structure": "a measured one from the Crystallography Open Database", "before_relaxation": {"space_group": "Fm-3m", "cell": {"a": 6.572}, "sites": [["Eu", "4a", 0, 0, 0], ["Te", "4b", 0.5, 0.5, 0.5]]}}, "values": {"volume_Å3_per_atom": 32.85, "density_g_per_cm3": 7.07, "formation_energy_eV_per_atom": -1.663, "band_gap_eV": 0.0, "magnetic_order": "ferromagnetic", "net_spin_moment_μB_per_formula_unit": 6.98, "largest_atomic_spin_moment_μB": 6.8}, "measured": ["Measured at an unlisted temperature: a = 6.572 Å (Klemm and Senff, Zeitschrift für anorganische und allgemeine Chemie, 1939; COD 1010578). Cells that old were often given in kX units, and so may be 0.2% too short. The relaxed volume is 7.4% smaller."], "notes_on_the_results": {"notes": ["Relaxed EuTe: space group Fm-3m, 2 atoms in the primitive cell, 32.85 Å³ per atom, 7.07 g/cm³", "Neighbours: Eu has 6 Te at 3.20 Å [EuTe₆ octahedron]. Te has 6 Eu at 3.20 Å.", "Formation energy: −1.663 eV per atom, from hcp Eu (space group P6_3/mmc, ferromagnetic in AM05; AM05 puts this form 16 meV per atom lower than bcc Eu) and trigonal Te (space group P3_121).", "Magnetism: ferromagnetic, with a net moment of 6.98 μB per formula unit (μ₀M = 1.239 T). The pairs that Te bridges at over 140° are Eu–Te–Eu at 6.41 Å (180°). The moments within atomic spheres, whose radii are about 0.4 of each atom's shortest bond and so grow with it, are Eu 6.80, Te −0.06 μB.", "This is the lowest state found from five collinear starts. On the structure relaxed from parallel spins, rougher runs with fewer k-points give the states these energies in meV per Eu, by the share of Eu–Eu pairs that are opposed: parallel, 0; 1/4 at 4.53 Å and half at 6.40 Å, +10.8; 2/3 at 4.53 Å and none at 6.40 Å, +22; half at 4.53 Å and all at 6.40 Å, +22. With each relaxed and with the full k-points, the best other state of short period lies 21 meV per Eu higher. An order that turns over less often, as with two layers up and two down, or unevenly, as with one spin in four, lies closer to parallel spins, at +10.8 meV per Eu with the full k-points, but isn't counted as the best other state. The list leaves out further states, from +27 up.", "Band gap (AM05): none, so it is a metal. The density of states at the Fermi level, averaged over about 0.1 eV, is 0.47 per eV per atom. Its spin polarisation is 80%, in favour of the majority spin. It isn't a half-metal: the minority spin has a gap of 1.37 eV, but the Fermi level lies 0.20 eV above it."]}, "run_times": {"this_calculation": ["VASP, AM05 single point, 9 runs (spin-polarised): from 11 s (2 atoms, 4×4×4 k-mesh, light settings) to 4.2 min (8 atoms, 432 k-points) on 16 vCPUs, summing to 13 min.", "The learned potential PET-OMat, finite-difference Hessian to precondition DFT's relaxation, 3 runs: from 8 s (2 atoms) to 9 s (4 atoms) on 4 vCPUs (AMD EPYC), summing to 26 s.", "VASP, AM05 relaxation, 3 runs (spin-polarised): from 82 s (2 atoms, 9×9×9 k-mesh, 3 steps) to 5.1 min (4 atoms, 864 k-points, 6 steps) on 16 vCPUs (AMD EPYC), summing to 8.4 min.", "VASP, AM05 single point with band energies (2 atoms, 12×12×12 k-mesh, bands at 77 k-points, spin-polarised): 36 s on 16 vCPUs (Intel Xeon).", "Together these used 5.8 vCPU-hours."]}}